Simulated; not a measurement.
{"formula": "Ba2NiUS5", "space_group": "Cmc2_1", "property": "Bader charges", "method": {"name": "r²SCAN+rVV10, with Bader's analysis of the density", "program": "our DFT code", "known_error": "In our tests on over 100 crystals, our DFT code's and VASP's mean charges of an element differed by 0.01 e in the median, and by about 0.3 e at most, in perchlorates, where our DFT code's match a calculation with all the electrons."}, "notes": ["Sites are numbered by element in the order of the structure's list, and are given only where an element's atoms differ by 0.05 e or more.", "A Bader charge is not an oxidation state: in a salt it's usually smaller, and in an alloy it also counts how the atoms share the space.", "Our own script averages the atoms' charges, and gives any maximum of the density on a bond between two like atoms of a non-metal or metalloid to those atoms.", "Electrons between the atoms, as in an electride, count as an atom's unless the density has a maximum there.", "The values leave out spin–orbit coupling.", "The remaining notes are on the crystal's structure and ground state.", "A partly filled 5f shell has several states in r²SCAN, and a calculation can end in one that is up to 0.1 eV per atom above the lowest, with another gap and another ranking of the magnetic orders.", "The ground state's moments on uranium are the spins alone, without the orbital moments that spin–orbit coupling brings. The real moments on uranium, and their order, may be quite different, or they may vanish.", "r²SCAN puts the filled 5f levels of uranium too high and the empty ones too low, which can close a gap.", "Without a U, r²SCAN+rVV10 can turn an insulating sulfide or selenide with moments into a metal, as r²SCAN did GaV₄S₈ in our tests, though most such metals had no gap in HSE06 either.", "r²SCAN+rVV10 can give a metal moments that are too large, or that the real one lacks, and can choose the wrong order."], "caution": "The crystal's structure or ground state is in some doubt; see the notes after the results.", "structure": {"cell": {"a": 4.142, "b": 17.337, "c": 12.765}, "sites": [["Ba", "4a", 0, 0.1212, 0], ["Ba", "4a", 0, 0.1148, 0.3594], ["Ni", "4a", 0, 0.4423, 0.0978], ["U", "4a", 0, 0.1922, 0.6883], ["S", "4a", 0, 0.0401, 0.6738], ["S", "4a", 0, 0.3132, 0.0468], ["S", "4a", 0, 0.3021, 0.3269], ["S", "4a", 0, 0.3423, 0.6799], ["S", "4a", 0, 0.5002, 0.9397]], "relaxed_in": "r²SCAN+rVV10", "starting_structure": "a calculated one from the Alexandria database"}, "values": {"mean_charges_e": {"Ba": 1.48, "Ni": 0.69, "U": 2.09, "S": -1.15}, "charges_of_unlike_sites_e": {"S1": -1.0, "S2": -1.14, "S3": -1.2, "S4": -1.22, "S5": -1.18}, "mean_basin_volumes_Å3": {"Ba": 25.8, "Ni": 13.0, "U": 19.4, "S": 29.0}}, "ground_state": {"method": "r²SCAN+rVV10", "program": "our DFT code", "energy_above_hull_meV_per_atom": 20, "magnetic_order": "antiferromagnetic", "kind_of_order_is_decided_in_this_method": false}, "notes_on_the_results": {"notes": ["The remaining notes are on the crystal's structure and ground state.", "The magnetic order is undecided, since the lowest states are too close to rank with confidence."]}, "run_times": {"this_property": ["Our DFT code, r²SCAN+rVV10 single point with Bader charges (36 atoms, 96 k-points, spin-polarised): 7.5 min on 16 vCPUs (Intel Xeon)."]}}